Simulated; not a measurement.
{"material": "amorphous SiO₂/largely crystalline HfO₂ with an oxide layer of 50% Ce and 50% In", "family": "dipole layers between amorphous silica and largely crystalline hafnia", "design": {"dopant": "Ce", "codopant": "In", "share": 50}, "added_cations_1e14_per_cm2": {"Ce": 3.63, "In": 3.63}, "method": "Learned potentials made this structure. NEP89 quenched the two films, and PET-MAD relaxed them, and then, with every mass set to 25 u, melted the middle of the stack at 5000 K, held it at 3200 K for 4.5 ps, cooled it to 1400 K in 9 ps and then to 100 K, and relaxed it. r²SCAN at 500 eV (PAW, Γ point, dipole correction) then relaxed it for up to 12 steps, towards 0.12 eV/Å. Atoms tagged 0 stayed where the potentials put them, and those tagged 2 moved as one body. The undoped stacks' and crystalline oxides' values were calculated beforehand in the DFT code, with the same PAW files. A threshold shift is the vacuum step of a blank, which is the same stack with a layer of HfO₂, less this stack's.", "check_against_measurements": "This method missed its check: for six elements, differences between mean shifts were 0.32 V off, where 0.25 was allowed and predicting no change gives 0.44. That supports a large change's direction, and not its size. The other quantities are unchecked. No measured shift was compared for Ce. No measured shift was compared for In.", "limits": "There is no silicon channel, gate metal or fixed charge, and the layer was put at the interface by hand. The potentials have no explicit long-range electrostatics. PET-MAD's energies favour large dipoles more than r²SCAN's do, so it probably exaggerates differences between layers. The slab's free faces can set its gap. The melt's height is fixed by an assumed volume for each oxide, which the added thickness mostly repeats.", "note": "This is one small glass. Its step scatters from glass to glass by 0.6 to 1.2 V, depending on the layer, so only the mean of many is a prediction. A state's shares are as the DFT code divides it among the atoms, and another division would give other shares.", "zero_of_the_shifts": "The blank only adds HfO₂ to HfO₂, which should shift nothing, yet its vacuum step lies 0.26 ± 0.05 V from that of the stack with no layer, for an unknown cause. So the zero of these shifts is unsure by about that much, and those from the blank were mostly more negative than the measured ones.", "threshold_shift_of_all_cells_V": {"mean": -0.339, "standard_error": 0.061, "cells": 121, "mean_from_the_stack_with_no_layer": -0.083}, "r2SCAN": {"vacuum_step_hafnia_less_silica_eV": -2.211, "slab_gap_eV": 1.63, "highest_filled_state_shares": {"O": 0.95, "Si": 0.03, "Hf": 0.01, "In": 0.01, "Ce": 0.0}, "lowest_empty_state_shares": {"O": 0.03, "Si": 0.0, "Hf": 0.0, "In": 0.0, "Ce": 0.97}, "threshold_shift_V": 0.266, "largest_force_left_eV_per_angstrom": 0.113, "dopants": {"Ce": {"effective_coordination_number": 4.78, "oxygen_bond_angstrom": 2.208, "share_of_its_oxygens_on_Si": 0.3, "share_of_its_oxygens_on_Hf": 0.55}, "In": {"effective_coordination_number": 4.57, "oxygen_bond_angstrom": 2.098, "share_of_its_oxygens_on_Si": 0.53, "share_of_its_oxygens_on_Hf": 0.29}}, "Si_O_Si_bridges": 41, "oxygens_on_one_Si": 14, "O_O_bonds": 0}, "structure_from_the_learned_potentials": {"cell_angstrom": [10.5, 10.5, 29.0], "elements": "O O O O O Si Si O Si Si Si Si O O O O O O Si O O O Si O Si Si O Si Si O O O O O O Si O O O O Si O O O O Si Si Si O O O Si Si Si O O O O O O O Si O O O Si O O Si Si O O Hf Hf O Hf Hf O Hf O O O O O Hf O O O O Hf O O Hf Hf Hf Hf Hf O Hf O O Hf Hf O O O O O O O O Hf O O Hf O Hf O O O O O Hf O O Hf O O O O O Hf O O O O Hf O Hf O O O Hf O O O O O In In O Ce O O Ce O O O O In O O O Ce In Ce", "tags": "1110001010101101001111000100110001011100111010110101001111011100011100002121211222111211111221211111222121112222222222212111111221222111211212221111111111111111111111", "positions_angstrom": [[7.712, 0.48, 10.004], [1.312, 7.877, 9.429], [0.243, 8.71, 12.385], [3.056, 2.138, 5.123], [9.836, 2.84, 7.416], [6.588, 8.017, 8.372], [8.725, 3.636, 13.046], [6.633, 6.939, 7.168], [2.869, 8.254, 9.208], [5.746, 5.693, 6.68], [4.794, 2.354, 11.006], [9.728, 3.36, 5.861], [9.703, 9.282, 10.045], [5.75, 6.304, 16.617], [7.892, 8.933, 8.218], [0.649, 0.972, 12.182], [4.562, 0.267, 6.29], [6.863, 2.815, 7.356], [6.892, 6.017, 13.365], [1.452, 3.272, 11.521], [8.152, 0.276, 12.664], [6.451, 7.409, 9.84], [1.737, 2.535, 5.957], [1.404, 1.349, 7.033], [3.181, 6.99, 6.536], [0.907, 6.342, 9.736], [0.522, 5.616, 8.365], [4.098, 9.515, 7.157], [9.749, 8.164, 11.226], [8.232, 7.97, 11.723], [2.936, 9.624, 8.308], [5.341, 8.984, 8.046], [10.031, 4.957, 5.986], [9.318, 2.865, 11.701], [1.696, 6.51, 6.135], [0.243, 2.227, 11.193], [3.473, 8.25, 10.704], [3.651, 5.021, 15.67], [3.284, 7.019, 8.171], [5.412, 4.876, 8.042], [6.661, 7.993, 11.339], [0.323, 1.815, 9.61], [5.727, 5.236, 14.2], [1.871, 3.975, 6.725], [4.045, 3.736, 11.567], [6.883, 3.196, 5.761], [10.414, 3.069, 15.195], [2.566, 4.434, 11.626], [3.531, 8.483, 6.034], [2.491, 5.325, 12.98], [0.426, 2.668, 5.001], [4.833, 6.061, 15.278], [5.512, 3.273, 8.156], [0.095, 1.511, 7.988], [10.195, 6.625, 10.776], [10.117, 4.032, 13.874], [2.142, 5.552, 10.488], [1.432, 3.498, 15.599], [6.562, 4.777, 5.632], [6.135, 9.517, 11.496], [1.156, 7.316, 14.478], [8.679, 10.054, 9.066], [9.449, 0.382, 7.891], [4.343, 6.039, 5.956], [8.344, 2.953, 5.153], [7.052, 0.395, 11.53], [5.522, 2.8, 9.652], [5.982, 6.904, 12.313], [0.892, 5.282, 6.826], [4.426, 1.811, 5.914], [4.299, 2.592, 7.337], [5.72, 2.302, 5.066], [7.415, 1.771, 23.569], [0.371, 2.688, 19.815], [2.162, 0.627, 23.988], [7.379, 2.781, 19.91], [3.914, 1.778, 23.569], [0.508, 4.02, 18.333], [9.173, 0.073, 18.398], [2.159, 5.881, 23.996], [0.411, 3.031, 21.99], [9.162, 8.321, 23.938], [2.346, 6.988, 19.836], [9.245, 9.272, 20.262], [3.971, 2.839, 19.896], [5.666, 0.627, 23.992], [2.106, 9.524, 20.243], [5.942, 9.357, 15.739], [7.503, 3.807, 18.098], [0.456, 8.076, 16.215], [0.358, 1.215, 18.257], [0.409, 5.556, 22.182], [3.909, 7.031, 23.566], [2.092, 0.077, 18.259], [9.162, 9.689, 22.46], [5.803, 5.2, 18.319], [3.924, 8.336, 19.813], [8.944, 1.482, 19.862], [7.583, 2.677, 16.15], [5.627, 9.356, 20.362], [9.159, 5.879, 23.999], [0.411, 1.774, 23.569], [5.663, 9.692, 22.463], [5.636, 1.802, 19.672], [5.661, 5.883, 23.996], [2.354, 1.668, 19.697], [3.811, 4.299, 18.387], [2.95, 9.487, 13.435], [7.414, 0.306, 22.171], [5.661, 3.069, 23.943], [9.163, 3.066, 23.952], [2.161, 9.695, 22.46], [2.158, 8.322, 23.932], [0.411, 8.282, 21.979], [7.412, 7.028, 23.568], [0.411, 0.309, 22.174], [9.161, 4.438, 22.477], [7.421, 3.029, 21.99], [5.658, 8.323, 23.938], [8.022, 1.09, 17.16], [3.912, 8.283, 21.98], [3.4, 1.179, 17.204], [1.982, 5.386, 18.7], [2.085, 4.134, 20.394], [3.67, 9.197, 18.086], [0.519, 8.102, 19.921], [10.421, 6.359, 19.269], [7.416, 8.278, 21.982], [3.911, 5.555, 22.183], [0.34, 9.112, 18.171], [3.915, 0.309, 22.176], [5.662, 4.443, 22.474], [2.164, 3.068, 23.944], [3.661, 1.403, 14.325], [9.51, 9.196, 15.354], [9.361, 3.725, 16.328], [0.41, 7.03, 23.566], [9.18, 4.022, 20.28], [9.264, 5.211, 18.009], [9.16, 0.622, 23.99], [1.875, 9.6, 16.24], [7.414, 5.555, 22.182], [2.159, 4.442, 22.472], [3.914, 3.031, 21.987], [6.045, 1.669, 11.818], [5.752, 4.276, 20.291], [7.86, 2.812, 14.158], [7.844, 4.924, 12.602], [9.866, 10.391, 13.642], [7.691, 8.166, 15.935], [3.625, 1.269, 10.866], [2.524, 7.687, 12.623], [1.558, 6.381, 17.001], [10.24, 1.51, 14.972], [7.241, 8.029, 19.704], [5.194, 6.872, 19.308], [7.725, 6.942, 14.344], [5.701, 3.193, 16.436], [9.341, 6.76, 16.735], [1.721, 5.448, 14.996], [4.08, 7.384, 14.714], [7.881, 8.977, 17.93], [7.61, 6.121, 18.838], [3.706, 2.778, 15.889], [2.705, 0.836, 12.582], [3.997, 9.58, 15.658]]}, "structure_after_r2SCAN": {"cell_angstrom": [10.5, 10.5, 29.0], "elements": "O O O O O Si Si O Si Si Si Si O O O O O O Si O O O Si O Si Si O Si Si O O O O O O Si O O O O Si O O O O Si Si Si O O O Si Si Si O O O O O O O Si O O O Si O O Si Si O O Hf Hf O Hf Hf O Hf O O O O O Hf O O O O Hf O O Hf Hf Hf Hf Hf O Hf O O Hf Hf O O O O O O O O Hf O O Hf O Hf O O O O O Hf O O Hf O O O O O Hf O O O O Hf O Hf O O O Hf O O O O O In In O Ce O O Ce O O O O In O O O Ce In Ce", "tags": "1110001010101101001111000100110001011100111010110101001111011100011100002121211222111211111221211111222121112222222222212111111221222111211212221111111111111111111111", "positions_angstrom": [[7.764, 0.395, 10.05], [1.408, 7.823, 9.582], [0.265, 8.605, 12.339], [3.056, 2.138, 5.123], [9.836, 2.84, 7.416], [6.588, 8.017, 8.372], [8.729, 3.45, 12.954], [6.633, 6.939, 7.168], [2.932, 8.252, 9.218], [5.746, 5.693, 6.68], [4.842, 2.244, 10.969], [9.728, 3.36, 5.861], [9.762, 9.195, 9.984], [5.758, 6.032, 16.463], [7.892, 8.933, 8.218], [0.739, 0.847, 12.161], [4.562, 0.267, 6.29], [6.863, 2.815, 7.356], [6.941, 5.8, 13.236], [1.464, 3.179, 11.482], [8.157, 0.161, 12.706], [6.454, 7.367, 9.816], [1.737, 2.535, 5.957], [1.404, 1.349, 7.033], [3.181, 6.99, 6.536], [0.969, 6.274, 9.738], [0.522, 5.616, 8.365], [4.098, 9.515, 7.157], [9.779, 8.077, 11.164], [8.267, 7.9, 11.662], [2.936, 9.624, 8.308], [5.341, 8.984, 8.046], [10.031, 4.957, 5.986], [9.339, 2.656, 11.645], [1.696, 6.51, 6.135], [0.297, 2.088, 11.178], [3.598, 8.233, 10.683], [3.679, 4.732, 15.492], [3.284, 7.019, 8.171], [5.412, 4.876, 8.042], [6.686, 7.911, 11.322], [0.378, 1.734, 9.593], [5.751, 5.02, 14.026], [1.871, 3.975, 6.725], [4.068, 3.604, 11.536], [6.883, 3.196, 5.761], [10.428, 2.836, 15.08], [2.601, 4.302, 11.554], [3.531, 8.483, 6.034], [2.516, 5.196, 12.894], [0.426, 2.668, 5.001], [4.847, 5.802, 15.121], [5.512, 3.273, 8.156], [0.095, 1.511, 7.988], [10.247, 6.529, 10.774], [10.132, 3.832, 13.784], [2.205, 5.441, 10.424], [1.464, 3.218, 15.447], [6.562, 4.777, 5.632], [6.152, 9.423, 11.532], [1.173, 7.09, 14.342], [8.715, 10.019, 9.06], [9.449, 0.382, 7.891], [4.343, 6.039, 5.956], [8.344, 2.953, 5.153], [7.08, 0.294, 11.556], [5.561, 2.749, 9.636], [6.051, 6.774, 12.258], [0.892, 5.282, 6.826], [4.426, 1.811, 5.914], [4.299, 2.592, 7.337], [5.72, 2.302, 5.066], [7.442, 1.333, 23.39], [0.399, 2.305, 19.647], [2.189, 0.189, 23.81], [7.411, 2.378, 19.734], [3.941, 1.34, 23.39], [0.542, 3.643, 18.174], [9.2, -0.282, 18.245], [2.186, 5.443, 23.818], [0.438, 2.593, 21.811], [9.189, 7.883, 23.759], [2.366, 6.602, 19.676], [9.262, 8.865, 20.093], [4.004, 2.43, 19.709], [5.693, 0.189, 23.813], [2.144, 9.127, 20.075], [6.027, 9.108, 15.543], [7.586, 3.446, 17.971], [0.483, 7.803, 16.082], [0.39, 0.848, 18.095], [0.436, 5.118, 22.003], [3.936, 6.593, 23.387], [2.137, -0.284, 18.122], [9.189, 9.25, 22.281], [5.828, 4.775, 18.071], [3.956, 7.92, 19.626], [8.983, 1.085, 19.733], [7.606, 2.405, 16.06], [5.652, 8.937, 20.188], [9.186, 5.441, 23.82], [0.438, 1.336, 23.39], [5.69, 9.254, 22.284], [5.668, 1.399, 19.484], [5.688, 5.445, 23.817], [2.362, 1.279, 19.579], [3.803, 3.897, 18.189], [2.946, 9.284, 13.372], [7.441, -0.132, 21.992], [5.688, 2.631, 23.764], [9.19, 2.628, 23.773], [2.188, 9.257, 22.281], [2.185, 7.884, 23.753], [0.438, 7.844, 21.8], [7.439, 6.59, 23.39], [0.438, -0.129, 21.995], [9.188, 4.0, 22.298], [7.448, 2.591, 21.811], [5.685, 7.885, 23.759], [8.014, 0.812, 17.085], [3.939, 7.845, 21.801], [3.498, 0.874, 17.153], [2.006, 5.006, 18.545], [2.121, 3.744, 20.22], [3.696, 8.819, 17.914], [0.557, 7.723, 19.756], [10.456, 5.97, 19.153], [7.443, 7.84, 21.803], [3.938, 5.117, 22.004], [0.37, 8.755, 18.033], [3.942, -0.129, 21.997], [5.689, 4.005, 22.295], [2.19, 2.63, 23.765], [3.757, 1.149, 14.292], [9.536, 8.959, 15.301], [9.377, 3.466, 16.21], [0.437, 6.592, 23.387], [9.202, 3.636, 20.125], [9.302, 4.889, 17.871], [9.187, 0.184, 23.811], [1.895, 9.346, 16.124], [7.441, 5.117, 22.003], [2.186, 4.004, 22.294], [3.94, 2.593, 21.808], [6.076, 1.575, 11.81], [5.766, 3.864, 20.088], [7.855, 2.664, 14.079], [7.87, 4.719, 12.432], [9.899, 10.189, 13.586], [7.722, 7.867, 15.805], [3.686, 1.145, 10.798], [2.483, 7.529, 12.492], [1.588, 6.059, 16.867], [10.198, 1.284, 14.899], [7.259, 7.63, 19.529], [5.194, 6.459, 19.108], [7.848, 6.628, 14.235], [5.749, 3.092, 16.398], [9.4, 6.47, 16.632], [1.737, 5.198, 14.864], [4.083, 7.136, 14.6], [7.885, 8.651, 17.789], [7.602, 5.754, 18.614], [3.717, 2.512, 15.854], [2.803, 0.631, 12.511], [4.064, 9.293, 15.53]]}, "run_times": ["melt and quench of 2 cells with the learned potential PET-MAD, 64 runs (166 atoms): 2,064 to 6,425 s each on 4 vCPUs (AMD EPYC, Intel Xeon).", "r²SCAN relaxation, 127 runs (166 atoms): 439 to 4,465 s each on 16 vCPUs (AMD EPYC, Intel Xeon).", "HSE06 single point, 4 runs (166 atoms): 802 to 1,595 s each on 16 vCPUs (AMD EPYC, Intel Xeon).", "r²SCAN relaxation, with no result as it passed its time limit: 21,604 s on 16 vCPUs (AMD EPYC)."]}